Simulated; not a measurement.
{"material": "amorphous SiO₂/largely crystalline HfO₂ with an oxide layer of 75% Ge and 25% Y", "family": "dipole layers between amorphous silica and largely crystalline hafnia", "design": {"dopant": "Ge", "codopant": "Y", "share": 25}, "added_cations_1e14_per_cm2": {"Ge": 5.44, "Y": 1.81}, "method": "Learned potentials made this structure. NEP89 quenched the two films, and PET-MAD relaxed them, and then, with every mass set to 25 u, melted the middle of the stack at 5000 K, held it at 3200 K for 4.5 ps, cooled it to 1400 K in 9 ps and then to 100 K, and relaxed it. r²SCAN at 500 eV (PAW, Γ point, dipole correction) then relaxed it for up to 12 steps, towards 0.12 eV/Å. Atoms tagged 0 stayed where the potentials put them, and those tagged 2 moved as one body. The undoped stacks' and crystalline oxides' values were calculated beforehand in the DFT code, with the same PAW files. A threshold shift is the vacuum step of a blank, which is the same stack with a layer of HfO₂, less this stack's.", "check_against_measurements": "This method missed its check: for six elements, differences between mean shifts were 0.32 V off, where 0.25 was allowed and predicting no change gives 0.44. That supports a large change's direction, and not its size. The other quantities are unchecked. No measured shift was compared for Ge. Measured with Y alone, in other stacks: −0.14 V for 0.1 nm of its oxide, and −0.22 V for 0.7 nm (Zheng et al., IEEE Transactions on Electron Devices, 2022).", "limits": "There is no silicon channel, gate metal or fixed charge, and the layer was put at the interface by hand. The potentials have no explicit long-range electrostatics. PET-MAD's energies favour large dipoles more than r²SCAN's do, so it probably exaggerates differences between layers. The slab's free faces can set its gap. The melt's height is fixed by an assumed volume for each oxide, which the added thickness mostly repeats.", "note": "This is one small glass. Its step scatters from glass to glass by 0.6 to 1.2 V, depending on the layer, so only the mean of many is a prediction. A state's shares are as the DFT code divides it among the atoms, and another division would give other shares.", "zero_of_the_shifts": "The blank only adds HfO₂ to HfO₂, which should shift nothing, yet its vacuum step lies 0.26 ± 0.05 V from that of the stack with no layer, for an unknown cause. So the zero of these shifts is unsure by about that much, and those from the blank were mostly more negative than the measured ones. This layer's mean shift is negative from the blank and positive from the stack with no layer, so the calculation doesn't show which way it moves a threshold.", "threshold_shift_of_all_cells_V": {"mean": -0.084, "standard_error": 0.071, "cells": 126, "mean_from_the_stack_with_no_layer": 0.177}, "r2SCAN": {"vacuum_step_hafnia_less_silica_eV": -1.439, "slab_gap_eV": 4.248, "highest_filled_state_shares": {"O": 0.95, "Si": 0.0, "Hf": 0.05, "Ge": 0.0, "Y": 0.0}, "lowest_empty_state_shares": {"O": 0.57, "Si": 0.04, "Hf": 0.17, "Ge": 0.16, "Y": 0.06}, "threshold_shift_V": 0.665, "largest_force_left_eV_per_angstrom": 0.101, "dopants": {"Ge": {"effective_coordination_number": 3.97, "oxygen_bond_angstrom": 1.76, "share_of_its_oxygens_on_Si": 0.33, "share_of_its_oxygens_on_Hf": 0.43}, "Y": {"effective_coordination_number": 4.84, "oxygen_bond_angstrom": 2.266, "share_of_its_oxygens_on_Si": 0.11, "share_of_its_oxygens_on_Hf": 0.67}}, "Si_O_Si_bridges": 44, "oxygens_on_one_Si": 8, "O_O_bonds": 0}, "structure_from_the_learned_potentials": {"cell_angstrom": [10.5, 10.5, 29.0], "elements": "O O O O O O Si O O O O Si O Si O O O O O O Si Si O O O Si O O Si Si O O Si O O O Si Si O O O Si O Si O Si O O O O O Si Si Si O O Si Si O Si O Si O Si O O O Si O O O Si O O O Hf O O O Hf Hf Hf O O O Hf Hf O O O O O O O O O O O Hf O O Hf O Hf O Hf O O Hf Hf O O Hf O O Hf Hf Hf O O O O O Hf Hf Hf O O O O O O Hf O O O Hf Hf O O Hf Hf O O Ge O O O Ge O O O Y Ge O O Ge O Ge O Y O O Ge O O O", "tags": "10001101011011010100010001101011110100110100101110011000110110110010001012112222121121221212222111111221211221212112211222212111121221121112221211111111111111111111111", "positions_angstrom": [[9.18, 2.735, 14.04], [0.661, 9.747, 8.137], [6.392, 0.08, 5.872], [7.056, 6.276, 7.762], [9.193, 1.205, 11.884], [6.631, 4.43, 9.62], [3.548, 4.322, 8.383], [1.582, 0.128, 13.36], [1.014, 5.761, 5.514], [1.87, 9.436, 10.808], [6.136, 8.147, 12.96], [2.032, 4.522, 5.813], [4.424, 6.895, 11.636], [7.064, 9.563, 9.848], [0.21, 8.219, 6.019], [8.687, 2.066, 9.42], [8.786, 9.761, 6.861], [3.707, 5.31, 9.65], [6.623, 9.384, 8.286], [3.448, 2.837, 9.031], [7.683, 5.137, 8.692], [4.553, 7.746, 13.021], [4.848, 4.446, 7.414], [6.923, 8.059, 5.936], [3.56, 4.6, 5.161], [10.272, 6.092, 9.473], [4.017, 4.386, 12.274], [0.083, 6.417, 7.925], [1.537, 10.268, 9.456], [8.781, 2.547, 7.886], [6.926, 8.092, 10.498], [2.098, 5.885, 11.645], [1.891, 9.338, 12.458], [3.408, 8.872, 12.935], [0.452, 0.403, 5.758], [5.785, 3.069, 11.282], [10.4, 6.648, 6.315], [6.131, 1.59, 6.439], [0.487, 4.725, 10.048], [8.663, 7.606, 12.42], [1.228, 3.154, 5.364], [0.926, 4.772, 11.632], [7.602, 1.926, 6.998], [0.953, 1.858, 6.325], [0.044, 7.322, 10.484], [5.069, 4.354, 5.807], [8.696, 5.855, 9.705], [6.117, 0.166, 10.641], [6.875, 1.566, 13.128], [2.431, 1.623, 6.934], [10.278, 2.245, 7.379], [8.355, 2.266, 12.762], [9.416, 0.915, 10.313], [3.51, 1.493, 8.126], [5.62, 2.829, 5.487], [5.017, 1.381, 7.592], [7.141, 7.355, 11.931], [6.868, 4.261, 11.215], [8.871, 6.285, 5.829], [3.613, 5.584, 11.245], [0.501, 0.917, 9.991], [7.275, 6.494, 6.17], [6.792, 5.746, 11.88], [10.205, 7.214, 12.096], [2.263, 4.556, 7.425], [8.531, 4.134, 7.754], [8.624, 10.038, 9.956], [10.399, 9.663, 6.691], [6.222, 5.468, 5.415], [3.064, 0.186, 8.936], [0.747, 8.21, 12.81], [7.186, 9.444, 6.751], [3.973, 4.826, 16.158], [3.949, 10.087, 23.827], [3.886, 6.729, 20.028], [9.144, 7.624, 19.69], [9.185, 2.44, 21.825], [7.445, 7.647, 23.782], [7.451, 10.09, 23.83], [5.696, 3.688, 23.41], [5.811, 2.636, 19.6], [7.448, 1.029, 22.304], [1.162, 9.676, 16.583], [7.352, 1.247, 20.208], [3.946, 2.394, 23.777], [0.584, 10.474, 18.508], [3.951, 6.274, 22.304], [9.198, 10.41, 22.016], [0.307, 8.955, 19.809], [3.945, 4.837, 23.835], [9.166, 0.824, 18.373], [2.191, 2.434, 21.824], [0.451, 4.834, 23.839], [9.193, 7.688, 21.824], [5.7, 10.411, 22.012], [7.548, 3.251, 16.2], [3.952, 1.419, 12.101], [5.901, 1.274, 18.046], [2.189, 2.811, 19.681], [9.07, 8.667, 17.88], [0.174, 3.624, 19.493], [5.7, 8.939, 23.402], [5.694, 2.437, 21.821], [4.154, 5.226, 18.291], [7.446, 4.839, 23.839], [9.124, 2.313, 19.764], [5.982, 6.206, 18.35], [0.441, 2.392, 23.78], [9.195, 3.689, 23.414], [5.861, 7.663, 19.732], [5.7, 5.158, 22.02], [4.026, 1.3, 20.028], [7.448, 6.277, 22.309], [4.076, 3.809, 19.858], [9.763, 7.945, 15.366], [2.202, 8.936, 23.402], [0.452, 6.271, 22.307], [7.347, 10.242, 18.288], [0.93, 7.125, 17.769], [2.207, 7.683, 21.817], [7.44, 2.396, 23.782], [3.955, 7.645, 23.775], [9.199, 5.162, 22.027], [2.023, 7.697, 19.58], [3.948, 1.025, 22.302], [0.279, 5.162, 18.192], [0.475, 6.383, 20.141], [9.831, 4.425, 16.586], [0.505, 1.242, 20.201], [0.456, 7.642, 23.774], [7.682, 3.625, 19.204], [2.2, 5.156, 22.017], [9.199, 8.94, 23.407], [2.206, 4.504, 18.36], [7.522, 8.96, 19.826], [0.449, 10.083, 23.833], [7.454, 4.987, 17.501], [3.991, 0.253, 18.253], [7.46, 6.542, 20.333], [2.196, 10.408, 22.013], [0.447, 1.024, 22.307], [2.197, 3.688, 23.41], [3.881, 0.948, 16.359], [5.701, 7.686, 21.817], [0.8, 7.993, 16.195], [1.483, 3.328, 12.167], [5.552, 3.794, 17.785], [2.082, 1.45, 18.205], [8.29, 8.094, 16.336], [5.361, 9.284, 18.596], [3.538, 7.043, 17.41], [7.544, 6.532, 16.209], [1.836, 1.012, 15.27], [5.684, 1.424, 11.77], [7.246, 9.505, 16.39], [3.234, 2.663, 14.414], [9.27, 2.938, 15.772], [8.958, 5.988, 18.457], [3.443, 6.471, 15.742], [4.457, 6.913, 14.409], [5.063, 2.715, 15.904], [8.198, 3.59, 11.833], [1.849, 7.009, 15.192], [3.149, 2.916, 12.698], [10.494, 1.791, 16.17], [2.562, 9.469, 18.909], [10.312, 5.603, 12.49]]}, "structure_after_r2SCAN": {"cell_angstrom": [10.5, 10.5, 29.0], "elements": "O O O O O O Si O O O O Si O Si O O O O O O Si Si O O O Si O O Si Si O O Si O O O Si Si O O O Si O Si O Si O O O O O Si Si Si O O Si Si O Si O Si O Si O O O Si O O O Si O O O Hf O O O Hf Hf Hf O O O Hf Hf O O O O O O O O O O O Hf O O Hf O Hf O Hf O O Hf Hf O O Hf O O Hf Hf Hf O O O O O Hf Hf Hf O O O O O O Hf O O O Hf Hf O O Hf Hf O O Ge O O O Ge O O O Y Ge O O Ge O Ge O Y O O Ge O O O", "tags": "10001101011011010100010001101011110100110100101110011000110110110010001012112222121121221212222111111221211221212112211222212111121221121112221211111111111111111111111", "positions_angstrom": [[9.016, 2.645, 13.968], [0.661, 9.747, 8.137], [6.392, 0.08, 5.872], [7.056, 6.276, 7.762], [9.108, 1.112, 11.851], [6.626, 4.371, 9.566], [3.548, 4.322, 8.383], [1.476, 0.045, 13.157], [1.014, 5.761, 5.514], [1.886, 9.282, 10.725], [6.048, 8.005, 13.038], [2.032, 4.522, 5.813], [4.329, 6.68, 11.815], [7.017, 9.558, 9.846], [0.21, 8.219, 6.019], [8.701, 2.008, 9.4], [8.786, 9.761, 6.861], [3.689, 5.248, 9.71], [6.623, 9.384, 8.286], [3.448, 2.837, 9.031], [7.683, 5.137, 8.692], [4.459, 7.62, 13.129], [4.848, 4.446, 7.414], [6.923, 8.059, 5.936], [3.56, 4.6, 5.161], [10.239, 6.068, 9.457], [3.79, 4.203, 12.382], [0.083, 6.417, 7.925], [1.547, 10.222, 9.448], [8.781, 2.547, 7.886], [6.768, 8.124, 10.542], [1.981, 5.755, 11.638], [1.842, 9.206, 12.368], [3.328, 8.757, 12.934], [0.452, 0.403, 5.758], [5.639, 3.117, 11.271], [10.4, 6.648, 6.315], [6.131, 1.59, 6.439], [0.39, 4.662, 10.006], [8.58, 7.592, 12.352], [1.228, 3.154, 5.364], [0.783, 4.674, 11.605], [7.602, 1.926, 6.998], [0.953, 1.858, 6.325], [0.02, 7.283, 10.477], [5.069, 4.354, 5.807], [8.657, 5.884, 9.706], [6.08, 0.229, 10.532], [6.735, 1.496, 13.028], [2.431, 1.623, 6.934], [10.278, 2.245, 7.379], [8.226, 2.171, 12.67], [9.396, 0.836, 10.291], [3.51, 1.493, 8.126], [5.62, 2.829, 5.487], [5.017, 1.381, 7.592], [7.043, 7.319, 11.925], [6.799, 4.231, 11.165], [8.871, 6.285, 5.829], [3.503, 5.416, 11.323], [0.496, 0.829, 10.044], [7.275, 6.494, 6.17], [6.747, 5.706, 11.83], [10.112, 7.147, 12.068], [2.263, 4.556, 7.425], [8.531, 4.134, 7.754], [8.596, 9.962, 9.946], [10.399, 9.663, 6.691], [6.222, 5.468, 5.415], [3.064, 0.186, 8.936], [0.685, 8.111, 12.795], [7.186, 9.444, 6.751], [3.761, 4.511, 15.972], [3.598, 9.476, 23.574], [3.556, 6.088, 19.832], [8.791, 7.059, 19.444], [8.834, 1.83, 21.573], [7.094, 7.036, 23.529], [7.1, 9.479, 23.577], [5.345, 3.077, 23.157], [5.457, 2.028, 19.363], [7.097, 0.419, 22.052], [0.848, 9.108, 16.34], [7.002, 0.652, 19.964], [3.595, 1.783, 23.524], [0.214, 9.869, 18.246], [3.6, 5.663, 22.051], [8.847, 9.799, 21.763], [-0.028, 8.336, 19.516], [3.594, 4.226, 23.582], [8.794, 0.232, 18.139], [1.84, 1.823, 21.572], [0.1, 4.223, 23.586], [8.842, 7.077, 21.571], [5.349, 9.8, 21.76], [7.137, 2.57, 15.991], [3.839, 1.338, 12.008], [5.567, 0.682, 17.788], [1.838, 2.188, 19.422], [8.708, 8.094, 17.614], [-0.151, 3.035, 19.37], [5.35, 8.328, 23.149], [5.343, 1.827, 21.569], [3.792, 4.631, 18.092], [7.095, 4.228, 23.586], [8.77, 1.719, 19.519], [5.627, 5.614, 18.095], [0.09, 1.781, 23.527], [8.844, 3.078, 23.161], [5.509, 7.054, 19.484], [5.349, 4.548, 21.767], [3.678, 0.69, 19.765], [7.097, 5.666, 22.057], [3.708, 3.196, 19.629], [9.44, 7.364, 15.103], [1.851, 8.325, 23.149], [0.101, 5.66, 22.054], [6.996, 9.632, 18.019], [0.527, 6.522, 17.488], [1.856, 7.072, 21.565], [7.09, 1.785, 23.529], [3.604, 7.034, 23.522], [8.848, 4.551, 21.774], [1.731, 7.094, 19.237], [3.597, 0.414, 22.049], [-0.078, 4.58, 18.085], [0.159, 5.785, 19.877], [9.296, 3.719, 16.649], [0.165, 0.626, 19.93], [0.105, 7.031, 23.521], [7.327, 3.026, 18.974], [1.848, 4.545, 21.764], [8.848, 8.33, 23.154], [1.844, 3.863, 18.073], [7.172, 8.366, 19.57], [0.098, 9.472, 23.58], [7.129, 4.393, 17.278], [3.653, -0.362, 18.0], [7.096, 5.952, 20.087], [1.845, 9.797, 21.76], [0.096, 0.413, 22.054], [1.846, 3.077, 23.157], [3.602, 0.312, 16.113], [5.35, 7.076, 21.565], [0.47, 7.434, 15.935], [1.274, 3.207, 12.14], [5.179, 3.188, 17.573], [1.734, 0.868, 17.896], [7.954, 7.512, 16.06], [5.025, 8.685, 18.343], [3.084, 6.552, 17.414], [7.244, 5.93, 15.968], [1.569, 0.617, 15.176], [5.553, 1.441, 11.663], [6.899, 8.918, 16.111], [2.966, 2.301, 14.39], [8.88, 2.313, 15.658], [8.592, 5.434, 18.256], [3.202, 6.14, 15.668], [4.309, 6.929, 14.591], [4.873, 2.045, 15.728], [8.107, 3.5, 11.752], [1.624, 6.528, 14.982], [2.904, 2.718, 12.705], [10.071, 1.121, 15.96], [2.211, 8.914, 18.706], [10.174, 5.533, 12.44]]}, "run_times": ["melt and quench of 2 cells with the learned potential PET-MAD, 64 runs (167 atoms): 2,322 to 6,673 s each on 4 vCPUs (AMD EPYC, Intel Xeon).", "r²SCAN relaxation, 127 runs (167 atoms): 107 to 737 s each on 16 vCPUs (AMD EPYC, Intel Xeon).", "HSE06 single point, 4 runs (167 atoms): 471 to 529 s each on 16 vCPUs (AMD EPYC)."]}